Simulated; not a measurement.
{"formula": "Zr2TiSe4", "space_group": "C2/m", "property": "Bader charges", "method": {"name": "r²SCAN, with Bader's analysis of the density", "program": "our DFT code", "known_error": "In our tests on over 100 crystals, our DFT code's and VASP's mean charges of an element differed by 0.01 e in the median, and by about 0.3 e at most, in perchlorates, where our DFT code's match a calculation with all the electrons."}, "notes": ["Sites are numbered by element in the order of the structure's list, and are given only where an element's atoms differ by 0.05 e or more.", "A Bader charge is not an oxidation state: in a salt it's usually smaller, and in an alloy it also counts how the atoms share the space.", "Our own script averages the atoms' charges, and gives any maximum of the density on a bond between two like atoms of a non-metal or metalloid to those atoms.", "Electrons between the atoms, as in an electride, count as an atom's unless the density has a maximum there.", "The remaining notes are on the crystal's structure and ground state.", "Without a U, r²SCAN can turn an insulating sulfide or selenide with moments into a metal, as r²SCAN did GaV₄S₈ in our tests, though most such metals had no gap in HSE06 either.", "r²SCAN can give a metal moments that are too large, or that the real one lacks, and can choose the wrong order."], "caution": "The crystal's structure or ground state is in some doubt; see the notes after the results.", "structure": {"cell": {"a": 14.251, "b": 3.711, "c": 6.543, "beta": 116.89}, "sites": [["Zr", "4i", 0.2537, 0, 0.2749], ["Ti", "2a", 0, 0, 0], ["Se", "4i", 0.1141, 0, 0.4454], ["Se", "4i", 0.3762, 0, 0.0401]], "relaxed_in": "r²SCAN", "starting_structure": "a calculated one from the Alexandria database"}, "values": {"mean_charges_e": {"Zr": 1.74, "Ti": 1.42, "Se": -1.22}, "charges_of_unlike_sites_e": {"Se1": -1.18, "Se2": -1.27}, "mean_basin_volumes_Å3": {"Zr": 14.4, "Ti": 11.3, "Se": 28.6}}, "ground_state": {"method": "r²SCAN", "program": "our DFT code", "energy_above_hull_meV_per_atom": 21, "magnetic_order": "antiferromagnetic", "kind_of_order_is_decided_in_this_method": false}, "notes_on_the_results": {"notes": ["The remaining notes are on the crystal's structure and ground state.", "The magnetic order is undecided, since the lowest states are too close to rank with confidence."]}, "run_times": {"this_property": ["Our DFT code, r²SCAN single point with Bader charges (14 atoms, 384 k-points, spin-polarised): 2.2 min on 16 vCPUs (AMD EPYC)."]}}